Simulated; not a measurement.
{"formula": "CsRb2NpF6", "space_group": "C2/m", "property": "relaxed structure and formation energy", "method": {"name": "r²SCAN", "program": "dft", "known_error": "On compounds of Pa to Cm in our tests, with or without rVV10, it missed over 50 measured formation enthalpies by 0.07 to 0.08 eV per atom and 147 volumes by 2.2% on average."}, "notes": ["A learned potential took the relaxation's first steps, and DFT finished it. No distortion of lower symmetry was looked for, except any that an order of spins or orbitals brings, so the crystal may be unstable against one.", "The values with spin–orbit coupling rest on a further run, with no atom moved and the spins started along c. All the others leave it out. With Pa to Cm we haven't tested the coupling's effect on the formation energy against measurement, and it can differ much between functionals and between programs.", "The hull is built from a list of measured and predicted phases of these elements, in the same method. Most of those were relaxed by a learned potential and then loosely by DFT, which in a few left the potential's cell as it was.", "In our tests the cohesive energies of Th to Cm missed by up to 1 eV per atom.", "A label such as F1 counts that element's sites, in the structure's order.", "The formation energy is relative to bcc Cs, bcc Rb, α-Np and F₂ molecules.", "Our list of phases has no other structure of this formula, so none was compared.", "A partly filled 5f shell has several states in r²SCAN, and a calculation can end in one that is up to 0.1 eV per atom above the lowest, with another gap and another ranking of the magnetic orders.", "The moments on neptunium are the spins alone, without the orbital moment, which opposes the spin and is usually as large or larger. The real moments on neptunium, and their order, may be quite different, or they may vanish.", "Neptunium has no stable isotope, so this crystal is radioactive.", "Its two gaps alone don't show whether spin–orbit coupling has inverted the bands.", "With spin–orbit coupling a gap in r²SCAN is usually too narrow, unless the bands are inverted, so it needn't be nearer the real one than the gap without.", "r²SCAN can choose the wrong magnetic order, or give one to a crystal that really has none."], "caution": "Some of these results are doubtful; see the notes after them.", "structure": {"cell": {"a": 11.959, "b": 6.95, "c": 6.951, "beta": 123.78}, "sites": [["Cs", "2a", 0, 0, 0], ["Rb", "4i", 0.248, 0, 0.7131], ["Np", "2d", 0, 0.5, 0.5], ["F", "4i", 0.2925, 0, 0.15], ["F", "8j", 0.0858, 0.273, 0.3721]], "relaxed_in": "r²SCAN", "before_relaxation": {"source": "a calculated one from the Alexandria database", "space_group": "C2/m", "cell": {"a": 11.982, "b": 7.035, "c": 7.007, "beta": 123.5}, "sites": [["Cs", "2a", 0, 0, 0], ["Rb", "4i", 0.2467, 0, 0.7141], ["Np", "2d", 0, 0.5, 0.5], ["F", "4i", 0.2966, 0, 0.1542], ["F", "8j", 0.0812, 0.2727, 0.3705]]}}, "values": {"formation_energy_eV_per_atom": -3.366, "energy_above_hull_meV_per_atom": 64, "cohesive_energy_eV_per_atom": 4.55, "band_gap_eV": 0.78, "gap_is_direct": false, "least_direct_gap_eV": 0.79, "density_g_per_cm3": 4.53, "volume_Å3_per_atom": 24.01, "magnetic_order": "ferromagnetic", "kind_of_order_is_decided_in_this_method": false, "net_moment_μB_per_formula_unit": 4.0, "formation_energy_with_spin_orbit_eV_per_atom": -3.34, "band_gap_with_spin_orbit_eV": 0.47, "dimensions_of_bonding": 3, "is_polar": false, "nearest_neighbours_Å": {"Np–F": 2.31, "Rb–F": 2.78, "Cs–F": 2.9}, "neighbours": {"Cs": "6 F (4 at 2.90 and 2 at 3.04 Å) [CsF₆ octahedron, angles 82 to 98°]", "Rb": "5 F (1 at 2.78, 2 at 2.81 and 2 at 2.85 Å)", "Np": "6 F (4 at 2.31 and 2 at 2.32 Å) [NpF₆ octahedron, angles 86 to 94°]", "F1": "1 Np at 2.32 Å, 1 Rb at 2.78 Å and 1 Cs at 3.04 Å", "F2": "1 Np at 2.31 Å, 2 Rb at 2.81 and 2.85 Å and 1 Cs at 2.90 Å"}, "lowest_mixture_of_other_formulas": [{"formula": "RbNpF4", "space_group": "Pnma", "share_of_atoms": 0.6, "formation_energy_eV_per_atom": -3.808, "structure_is_from": "Alexandria"}, {"formula": "CsF", "space_group": "Fm-3m", "share_of_atoms": 0.2, "formation_energy_eV_per_atom": -2.856, "structure_is_from": "the Materials Project"}, {"formula": "RbF", "space_group": "Fm-3m", "share_of_atoms": 0.2, "formation_energy_eV_per_atom": -2.87, "structure_is_from": "the Materials Project"}], "energy_above_that_mixture_meV_per_atom": 64}, "notes_on_the_results": {"notes": ["The lowest orders that were compared lie within 1 meV per magnetic atom of each other, so in this method the crystal would order only below about 10 K, if at all, unless other pairs of spins couple more strongly.", "The magnetic order is undecided, since the lowest states are too close to rank with confidence.", "The band gap is indirect, from the zone-boundary point k = (1, 0, 0) to Γ. Both edges of the gap belong to the majority spin. The least direct gap within one spin lies at Γ. r²SCAN puts the filled 5f levels of neptunium too high and the empty ones too low, so the real gap may be much wider than r²SCAN's, as it was by 1.5 to 2 eV in our tests of three dioxides. Here k is in the reciprocal axes of the conventional cell."]}, "run_times": {"relaxation_and_ground_state": ["The learned potential PET-OMat, first guess at the structure, which DFT may not use (10 atoms): 15 s on 4 vCPUs (AMD EPYC).", "r²SCAN single point, 5 runs (10 atoms, spin-polarised): from 47 s (72 k-points, light settings) to 86 s (48 k-points) on 4 vCPUs (Intel Xeon), summing to 5.1 min.", "r²SCAN single point, 9 runs (spin-polarised): from 10 s (10 atoms, 128 k-points, light settings) to 58 s (20 atoms, 96 k-points) on 16 vCPUs, summing to 5.2 min.", "r²SCAN relaxation (10 atoms, 72 k-points, spin-polarised, 6 steps): 94 s on 16 vCPUs (Intel Xeon).", "r²SCAN single point with band energies, 2 runs (10 atoms, 192 k-points, spin-polarised): 54 s (bands at 19 k-points) and 84 s (bands at 150 k-points) on 16 vCPUs (Intel Xeon).", "r²SCAN single point with band energies (10 atoms, 48 k-points, bands at 12 k-points, spin-polarised): 1.8 min on 4 vCPUs (Intel Xeon).", "r²SCAN+SOC single point with band energies, 2 runs (10 atoms, 48 k-points): 3.2 min (bands at 12 k-points) and 6.4 min (with a search for the band edges over many further k-points) on 16 vCPUs.", "Together these used 5.5 vCPU-hours."]}}